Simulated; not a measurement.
{"formula": "ScMn2SiC", "space_group": "Cmcm", "property": "relaxed structure and formation energy", "method": {"name": "r²SCAN", "program": "dft", "known_error": "On magnetic metals in our tests, it missed measured formation enthalpies by 0.08 eV per atom and volumes by 2% on average. Its competing phases and elements may have used one too. Put on one zero, their energies agreed within 0.13 meV per atom in nine of ten, but about one magnetic run in fifty ended in another state."}, "notes": ["A learned potential took the relaxation's first steps, and DFT finished it. No distortion of lower symmetry was looked for, except any that an order of spins or orbitals brings, so the crystal may be unstable against one.", "The hull is built from a list of measured and predicted phases of these elements, in the same method. Most of those were relaxed by a learned potential and then loosely by DFT, which in a few left the potential's cell as it was.", "In our tests the cohesive energies of 22 transition metals missed by 0.4 eV per atom on average, and a compound carries its elements' errors in proportion.", "The states at the Fermi level are averaged over about 0.1 eV.", "Our list of phases has no other structure of this formula, so none was compared.", "r²SCAN can give a metal moments that are too large, or that the real one lacks, and can choose the wrong order."], "structure": {"cell": {"a": 3.521, "b": 10.497, "c": 6.903}, "sites": [["Sc", "4c", 0, 0.4629, 0.25], ["Mn", "8f", 0, 0.1668, 0.0588], ["Si", "4c", 0, 0.7403, 0.25], ["C", "4a", 0, 0, 0]], "relaxed_in": "r²SCAN", "before_relaxation": {"source": "a calculated one, made by putting other elements into a structure from the Materials Project or the Crystallography Open Database and relaxing it with the learned potential PET-OMat", "space_group": "Cmcm", "cell": {"a": 3.514, "b": 10.428, "c": 6.917}, "sites": [["Sc", "4c", 0, 0.4605, 0.25], ["Mn", "8f", 0, 0.1676, 0.0593], ["Si", "4c", 0, 0.7399, 0.25], ["C", "4a", 0, 0, 0]]}}, "values": {"formation_energy_eV_per_atom": -0.451, "energy_above_hull_meV_per_atom": 28, "cohesive_energy_eV_per_atom": 5.0, "band_gap_eV": 0.0, "states_at_fermi_level_per_eV_per_atom": 0.41, "unenhanced_sommerfeld_coefficient_mJ_per_K2_per_mol_of_atoms": 0.96, "density_g_per_cm3": 5.07, "volume_Å3_per_atom": 12.76, "magnetic_order": "ferromagnetic", "kind_of_order_is_decided_in_this_method": true, "net_moment_μB_per_formula_unit": 3.27, "dimensions_of_bonding": 3, "is_polar": false, "nearest_neighbours_Å": {"Mn–C": 1.8, "Mn–Si": 2.33, "Sc–C": 2.5}, "neighbours": {"Sc": "4 C at 2.50 Å, 3 Si (1 at 2.91 and 2 at 2.93 Å), 10 Mn (4 at 3.07, 4 at 3.08 and 2 at 3.38 Å) and 4 Sc (2 at 3.52 and 2 at 3.54 Å)", "Mn": "1 C at 1.80 Å, 3 Si (2 at 2.33 and 1 at 2.34 Å), 3 Mn (2 at 2.61 and 1 at 2.64 Å) and 5 Sc (2 at 3.07, 2 at 3.08 and 1 at 3.38 Å)", "Si": "6 Mn (4 at 2.33 and 2 at 2.34 Å) and 3 Sc (1 at 2.91 and 2 at 2.93 Å)", "C": "2 Mn at 1.80 Å (180° apart) and 4 Sc at 2.50 Å [CMn₂Sc₄ octahedron, uneven bonds]"}, "shortest_distances_of_other_pairs_Å": {"Si–Si": 3.52}, "lowest_mixture_of_other_formulas": [{"formula": "Sc3MnC4", "space_group": "Immm", "share_of_atoms": 0.4, "formation_energy_eV_per_atom": -0.554, "structure_is_by_analogy": true}, {"formula": "Mn5Si3", "space_group": "P6_3/mcm", "share_of_atoms": 0.3, "formation_energy_eV_per_atom": -0.378, "structure_is_from": "the Materials Project"}, {"formula": "Mn3Si", "space_group": "I4/mmm", "share_of_atoms": 0.15, "formation_energy_eV_per_atom": -0.283, "structure_is_from": "our own calculations"}, {"formula": "ScMnSi", "space_group": "Pnma", "share_of_atoms": 0.15, "formation_energy_eV_per_atom": -0.679, "structure_is_by_analogy": true}], "energy_above_that_mixture_meV_per_atom": 28}, "notes_on_the_results": {"notes": ["Through its 4 C, Sc shares edges with 4 Sc, and corners with 4 Sc (Sc–C–Sc 180°). That count leaves out Mn and Si.", "The formation energy is relative to hcp Sc (ferromagnetic in r²SCAN, unlike the real metal; the moments lower that metal by about 40 meV per Sc atom), antiferromagnetic δ-Mn (lower in r²SCAN than its usual form), diamond Si and graphite.", "The relaxed crystal is itself among the listed phases, one from OQMD."]}, "run_times": {"relaxation_and_ground_state": ["The learned potential PET-OMat, first guess at the structure, which DFT may not use (10 atoms): 7 s on 4 vCPUs (AMD EPYC).", "r²SCAN single point, 10 runs: from 14 s (10 atoms, 80 k-points, spin-polarised) to 39 s (10 atoms, 324 k-points, spin-polarised, light settings) on 4 vCPUs (AMD EPYC), summing to 4.1 min.", "r²SCAN single point, 15 runs (spin-polarised): from 11 s (10 atoms, 400 k-points, light settings) to 59 s (40 atoms, 96 k-points, light settings) on 16 vCPUs (AMD EPYC), summing to 5.0 min.", "r²SCAN relaxation, 5 runs (spin-polarised): from 14 s (10 atoms, 288 k-points, 6 steps) to 66 s (40 atoms, 72 k-points, 7 steps) on 16 vCPUs (AMD EPYC), summing to 3.0 min.", "r²SCAN single point with band energies (10 atoms, 750 k-points, bands at 301 k-points, spin-polarised): 29 s on 16 vCPUs (AMD EPYC).", "Together these used 2.5 vCPU-hours."]}}